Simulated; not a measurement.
{"series": "P in place of N at the dislocations of AlN", "what_changes": "the dislocation", "about": "These values are gathered from the members' own records, and the series may have further members that aren't given here. A pair of members is compared in the methods that have both. The methods disagree on it if two put it in opposite orders, each by more than any stated margin, and it's otherwise too close to tell if one is within that margin. Signs are counted likewise. A percentage is null where the mean size is within the margin. Agreement between methods doesn't show that they're right.", "quantities": [{"quantity": "the binding energy at the best place found, with the Fermi level at mid-gap unless a note says otherwise, in eV (positive for attraction)", "methods_and_checks": ["Plane-wave PAW DFT, on periodic arrays of dislocations 1 to 4 nm apart. r²SCAN relaxed the structures, and the other methods are single points. This kind of calculation missed its small check against measurements. In Si, r²SCAN binds neutral O 44% and neutral B 90% more strongly than measured, and neutral Au 53% more weakly, though measurements average over sites. A weaker check of sites, mostly against images of nitride alloys, passed with 9 of 10: in eight cases in GaN, AlN and diamond (four from one experiment) r²SCAN puts the solute on the observed side of the core, as its size alone would, and in GaN it picks the dislocation that gathers more Al, but not the one that gathers more Mg. Binding energies in other hosts, and the charge levels, are unchecked."], "members": [{"member": "perfect basal screw dislocation (shuffle set)", "r²SCAN": 1.8, "HSE06": 1.8, "dielectric-dependent r²SCAN hybrid": 1.84}, {"member": "threading edge (a-type) dislocation (4 ring)", "note": "Its record lists doubts.", "r²SCAN": 3.9, "HSE06": 3.82, "dielectric-dependent r²SCAN hybrid": 3.89}, {"member": "threading screw (c-type) dislocation", "note": "Its record lists doubts.", "r²SCAN": 4.43, "HSE06": 4.44, "dielectric-dependent r²SCAN hybrid": 4.52}, {"member": "threading mixed (a+c) dislocation", "note": "Its record lists doubts.", "r²SCAN": 2.81, "HSE06": 2.79, "dielectric-dependent r²SCAN hybrid": 2.94}], "agreement": {"margin": 0.03, "all methods": {"on_each_member's_sign": {"agree": 4, "disagree": 0}, "on_each_pair's_order": {"agree": 6, "disagree": 0}}, "HSE06 against r²SCAN": {"on_each_member's_sign": {"agree": 4, "disagree": 0}, "on_each_pair's_order": {"agree": 6, "disagree": 0}, "mean_difference": -0.0225, "mean_absolute_difference_as_percent_of_the_mean_size": 0.9, "mean_absolute_difference_in_changes_between_members_as_percent_of_their_mean_size": 3.2}, "dielectric-dependent r²SCAN hybrid against r²SCAN": {"on_each_member's_sign": {"agree": 4, "disagree": 0}, "on_each_pair's_order": {"agree": 6, "disagree": 0}, "mean_difference": 0.0625, "mean_absolute_difference_as_percent_of_the_mean_size": 2.1, "mean_absolute_difference_in_changes_between_members_as_percent_of_their_mean_size": 5.2}}}]}